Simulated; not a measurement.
{"formula": "RbScVCl6", "space_group": "P-31c", "property": "magnetic ground state among collinear orders", "method": {"name": "r²SCAN+U+rVV10 (U = 1 eV on V)", "program": "dft", "known_error": "On oxides and halides with a U in our tests, it told rightly whether a magnet has a net moment or is an antiferromagnet in 158 of 184, missed measured ordered moments by 0.3 μB on average, and gave an order to 10 of 11 that really have none. Its competing phases and elements may have used any of our builds. Put on one zero, their energies agreed within 0.13 meV per atom in nine of ten, but about one magnetic run in fifty ended in another state."}, "notes": ["The moments are spins alone, and a site's is that within a sphere whose radius is about 0.4 of its atom's shortest bond.", "In our tests on five chlorides and bromides, the gap in r²SCAN with a U was up to 1.5 eV too narrow."], "caution": "Some of these results are doubtful; see the notes after them.", "values": {"magnetic_order": "ferromagnetic", "kind_of_order_is_decided_in_this_method": false, "net_moment_μB_per_formula_unit": 3.0, "magnetisation_T": 0.13, "site_moments_μB": {"V": 2.49}, "list_of_orders": [{"order": "spins opposed in none of the V–V pairs at 6.41 Å and all at 8.20 Å", "energy_meV_per_magnetic_atom": 0.0}, {"order": "spins opposed in none of the V–V pairs at 6.41 Å and half at 8.20 Å", "energy_meV_per_magnetic_atom": 0.0}, {"order": "parallel spins", "energy_meV_per_magnetic_atom": 0}, {"order": "spins opposed in 2/3 of the V–V pairs at 6.41 Å and 1/3 at 8.20 Å", "energy_meV_per_magnetic_atom": 0.3}]}, "structure": {"cell": {"a": 6.41, "c": 14.643}, "sites": [["Rb", "2b", 0, 0, 0], ["Sc", "2c", "1/3", "2/3", 0.25], ["V", "2d", "2/3", "1/3", 0.25], ["Cl", "12i", -0.0002, 0.364, 0.6527]], "relaxed_in": "r²SCAN+U+rVV10 (U = 1 eV on V)", "starting_structure": "a calculated one from the Alexandria database"}, "ground_state": {"method": "r²SCAN+U+rVV10", "program": "dft", "energy_above_hull_meV_per_atom": 23}, "notes_on_the_results": {"notes": ["By their coarse meshes of k-points, the list's energies can be several meV off.", "The lowest orders that were compared lie within 1 meV per magnetic atom of each other, so in this method the crystal would order only below about 10 K, if at all, unless other pairs of spins couple more strongly.", "The magnetic order is undecided, since the lowest states are too close to rank with confidence. One of them has opposed spins and no net moment, and the values are for another.", "This is the lowest state found from seven collinear starts. The list's distances and energies, per V, are from rougher runs with fewer k-points, on the structure relaxed from parallel spins. With the full k-points, and relaxed only where that promised a gain, the best other state lies within 0.1 meV per V of it. The list leaves out further states, from +0.3 up."]}}